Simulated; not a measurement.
{"formula": "LuMn2O5", "space_group": "Pbam", "property": "band gap", "method": {"name": "HSE06, without phonons or spin–orbit coupling", "program": "dft", "known_error": "In our tests on 44 magnetic insulators of 3d metals, HSE06 missed the measured gap, mostly an edge of absorption, by 0.7 eV on average, and was usually too wide."}, "notes": ["Whether the gap is direct is judged in the zone of the magnetic cell, which is twice as large as the crystal's primitive cell and folds its bands.", "Excitations within a partly filled d shell can absorb light far below this gap.", "The remaining notes are on the crystal's structure and ground state.", "r²SCAN+U can choose the wrong magnetic order, or give one to a crystal that really has none."], "values": {"band_gap_eV": 3.04, "gap_type": "indirect", "least_direct_gap_eV": 3.08, "sizes_of_the_largest_moments_within_atomic_spheres_μB": {"Mn": 3.27}}, "structure": {"cell": {"a": 7.155, "b": 8.408, "c": 5.67}, "sites": [["Lu", "4g", 0.1357, 0.3299, 0], ["Mn", "4e", 0, 0, 0.2535], ["Mn", "4h", 0.0863, 0.652, 0.5], ["O", "4f", 0, 0.5, 0.2682], ["O", "4g", 0.1643, 0.0588, 0], ["O", "4h", 0.1501, 0.071, 0.5], ["O", "8i", 0.1102, 0.7942, 0.2397]], "relaxed_in": "r²SCAN+U (U = 1.7 eV on Mn)", "starting_structure": "a measured one from the Crystallography Open Database"}, "ground_state": {"method": "r²SCAN+U", "program": "dft", "energy_above_hull_meV_per_atom": 0, "band_gap_eV": 1.7, "magnetic_order": "antiferromagnetic"}, "run_times": {"this_property": ["HSE06 single point with band energies (64 atoms, 9 k-points, bands at 3 k-points, spin-polarised): 1.8 min on 32 vCPUs (AMD EPYC)."]}}